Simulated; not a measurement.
{"formula": "BaCu5Ga2", "space_group": "Immm", "property": "electric field gradients and quadrupole couplings", "method": {"name": "r²SCAN", "program": "dft", "known_error": "In our tests on 74 crystals, 83 quadrupole couplings of various elements lay typically 10% from the measured ones, and within 25% four times in five, though small ones can be far off."}, "notes": ["The gradients are for atoms at rest. Vzz is the tensor's principal value of largest size. A coupling is the size of eQVzz/h, for the isotope's tabulated quadrupole moment Q (Stone, IAEA, INDC(NDS)-0833, 2021). A site's number counts its element's sites in the structure's order."], "caution": "Some of these results are doubtful; see the notes after them.", "values": {"sites": {"Ba": {"Vzz_1e21_V_per_m2": -5.21, "asymmetry": 0.73, "isotope": "137Ba", "quadrupole_coupling_size_MHz": 29.7, "highest_NQR_line_MHz": 16.1}, "Cu1": {"Vzz_1e21_V_per_m2": 3.73, "asymmetry": 0.44, "Vzz_axis": "along b", "isotope": "63Cu", "quadrupole_coupling_size_MHz": 19.9, "highest_NQR_line_MHz": 10.2}, "Cu2": {"Vzz_1e21_V_per_m2": -2.1, "asymmetry": 0.12, "Vzz_axis": "at 14° to its shortest bond (to Cu)", "isotope": "63Cu", "quadrupole_coupling_size_MHz": 11.1, "highest_NQR_line_MHz": 5.59}, "Ga": {"Vzz_1e21_V_per_m2": -6.69, "asymmetry": 0.27, "isotope": "69Ga", "quadrupole_coupling_size_MHz": 27.7, "highest_NQR_line_MHz": 14.0}}}, "structure": {"cell": {"a": 4.094, "b": 6.742, "c": 9.961}, "sites": [["Ba", "2a", 0, 0, 0], ["Cu", "2d", 0.5, 0, 0.5], ["Cu", "8l", 0, 0.1758, 0.3646], ["Ga", "4j", 0.5, 0, 0.2596]], "relaxed_in": "r²SCAN", "starting_structure": "a calculated one from the Alexandria database"}, "ground_state": {"method": "r²SCAN", "program": "dft", "energy_above_hull_meV_per_atom": 178, "magnetic_order": "none"}, "notes_on_the_results": {"notes": ["By Löwdin's projections, Cu1's d orbitals hold 9.75 electrons, and dxy + dx²−y² − (dxz + dyz)/2 − dz² is −0.05, with z along the axis of Vzz; Cu2's d orbitals hold 9.75 electrons, and dxy + dx²−y² − (dxz + dyz)/2 − dz² is +0.03, with z along the axis of Vzz. These counts move charge from anions to cations, so they compare only between sites with like neighbours, and to about 0.03 electron. A positive imbalance makes Vzz more positive, but uneven p orbitals, which aren't counted, often outweigh it.", "At Ba and Ga, a coarser mesh of k-points may change the gradient by up to a quarter, or by 0.04 × 10²¹ V/m² where it is small."]}, "run_times": {"this_property": ["r²SCAN single point with electric field gradients, 2 runs (8 atoms): 24 s (1,536 k-points) and 39 s (2,880 k-points) on 16 vCPUs (Intel Xeon).", "r²SCAN single point (8 atoms, 640 k-points): 44 s on 4 vCPUs (Intel Xeon).", "Together these used 20 vCPU-minutes."]}}